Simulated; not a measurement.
{"formula": "ZnMn2O4", "space_group": "I4_1/amd", "property": "the electronic and static permittivities, Born charges and optical vibrations at Γ", "method": {"name": "the dielectric response, starting from the crystal as relaxed in B3LYP", "program": "our DFT code", "run_in": "B3LYP", "as_run": ["Our DFT code calculated the response to a field and the vibrations at Γ by perturbation theory in B3LYP, for the relaxed crystal, in its magnetic order and averaged over that order's domains. The force constants come from a coarser k-mesh than usual, on which soft polar vibrations come out too soft."], "by_quantity": ["birefringence: B3LYP, of the electrons alone, at long wavelengths; in size", "refractive index: B3LYP, of the electrons alone, at long wavelengths"], "in_general": "Perturbation theory gives the electronic permittivity and, except in most magnets, the Born charges. Where it can't take the ground state's functional, another stands in. Harmonic vibrations give the ions' part. Against measurements, r²SCAN's electronic permittivity was typically 5% off (HSE06's 2%), at worst 31% high or 66% low, and the top frequency 3%. Across 120 crystals, r²SCAN's static permittivity was typically 4% off below 20, and 21% above. Our DFT code gives the electrons' response and force constants. A repeat uses VASP. Our own scripts take slopes where runs give only forces or Berry phases, impose symmetry and sum rules, find the modes, and apply Gonze and Lee's formulas."}, "notes": ["Our DFT code calculated the response to a field and the vibrations at Γ by perturbation theory in B3LYP, for the relaxed crystal, in its magnetic order and averaged over that order's domains. The force constants come from a coarser k-mesh than usual, on which soft polar vibrations come out too soft."], "values": {"electronic_permittivity": 4.63, "static_permittivity": 11.8, "refractive_index": 2.151, "birefringence": 0.262, "lowest_optical_vibration_at_Γ_in_cm⁻¹": 130, "highest_vibration_at_Γ_without_the_longitudinal_shift_in_cm⁻¹": 679, "highest_vibration_at_Γ_with_the_longitudinal_shift_in_cm⁻¹": 722}, "structure": {"origin_choice": 2, "cell": {"a": 5.743, "c": 9.434}, "sites": [["Zn", "4a", 0, 0.75, 0.125], ["Mn", "8d", 0, 0, 0.5], ["O", "16h", 0, 0.0267, 0.2535]], "relaxed_in": "B3LYP", "starting_structure": "a measured one from the Crystallography Open Database"}, "notes_on_the_results": {"notes": ["Electronic permittivity ε∞, with the ions held: 4.99 in the plane of a and b and 3.89 along c, with a mean of 4.63. Well below the gap and above the vibrations, the mean gives a refractive index of 2.151, and the birefringence is 0.262, with the lower index for a field along c.", "Born charges in e, as means over directions: Zn +2.41, Mn +3.11 (principal values +2.33, +2.34 and +4.66), O −2.16 (principal values −2.58, −2.20 and −1.69).", "Static permittivity, with the ions free and the cell held: 11.3 in the plane of a and b and 12.7 along c, with a mean of 11.8. Of the 7.14 that the ions add to the mean, 2.70 comes from the vibration at 272 cm⁻¹ (kinetic energy 74% O and 17% Mn), 2.54 from that at 486 cm⁻¹ (68% O and 32% Mn) and 0.69 from that at 239 cm⁻¹ (47% O, 34% Mn and 18% Zn). The lowest vibration that adds 0.1 or more is at 162 cm⁻¹ (58% Mn and 35% Zn), and adds 0.30. The polar vibrations' mean frequency, weighted by what each adds and taken over inverse squares, is 301 cm⁻¹.", "Optical vibrations at Γ, without the longitudinal shift, run from 130 to 679 cm⁻¹, and number 39. The lowest one's kinetic energy is 79% Mn and 13% O, and the highest one's 100% O. With the field that a long polar wave brings, the highest frequency in any direction is 722 cm⁻¹, and that vibration's kinetic energy is 70% O and 28% Mn."]}, "run_times": {"this_calculation": ["Our DFT code, B3LYP DFPT Γ-point phonons with their ground state (14 atoms, 3×3×3 k-mesh, spin-polarised): 19 min on 16 vCPUs (AMD EPYC).", "Our DFT code, B3LYP single point (14 atoms, 4×4×4 k-mesh, spin-polarised): 49 s on 16 vCPUs (Intel Xeon).", "Our DFT code, B3LYP DFPT permittivity and Born charges with their ground state (14 atoms, 4×4×4 k-mesh, spin-polarised): 5.0 min on 32 vCPUs (AMD EPYC).", "Together these used 7.9 vCPU-hours."]}}